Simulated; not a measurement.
{"formula": "Na5AmO6", "space_group": "C2/m", "property": "Bader charges", "method": {"name": "r²SCAN, with Bader's analysis of the density", "program": "our DFT code", "known_error": "In our tests on over 100 crystals, our DFT code's and VASP's mean charges of an element differed by 0.01 e in the median, and by about 0.3 e at most, in perchlorates, where our DFT code's match a calculation with all the electrons."}, "notes": ["Sites are numbered by element in the order of the structure's list, and are given only where an element's atoms differ by 0.05 e or more.", "A Bader charge is not an oxidation state: in a salt it's usually smaller, and in an alloy it also counts how the atoms share the space.", "Our own script averages the atoms' charges, and gives any maximum of the density on a bond between two like atoms of a non-metal or metalloid to those atoms.", "The values leave out spin–orbit coupling.", "The remaining notes are on the crystal's structure and ground state.", "Nearly all the compounds of Am from which the hull is built are copies of like elements' compounds, so a missing competing phase is likelier than usual.", "In our tests against measurement, r²SCAN bound trivalent americium too weakly, by about 0.8 eV for each Am atom, and tetravalent by 0.4. So it can make americium divalent where it really isn't.", "The gap in r²SCAN is typically 20 to 30% too narrow, by our tests."], "values": {"mean_charges_e": {"Na": 0.87, "Am": 2.51, "O": -1.14}, "charges_of_unlike_sites_e": {"O1": -1.1, "O2": -1.16}, "mean_basin_volumes_Å3": {"Na": 8.1, "Am": 12.8, "O": 16.3}}, "structure": {"cell": {"a": 5.751, "b": 9.891, "c": 5.678, "beta": 110.51}, "sites": [["Na", "2a", 0, 0, 0], ["Na", "4g", 0, 0.326, 0], ["Na", "4h", 0, 0.1671, 0.5], ["Am", "2d", 0, 0.5, 0.5], ["O", "4i", 0.2913, 0, 0.709], ["O", "8j", 0.2171, 0.3563, 0.7228]], "relaxed_in": "r²SCAN", "starting_structure": "a guess, made by putting other elements into another crystal's structure, with its cell estimated from like compounds, by learned potentials and a fit to DFT's volumes"}, "ground_state": {"method": "r²SCAN", "program": "our DFT code", "energy_above_hull_meV_per_atom": 3, "magnetic_order": "none"}, "run_times": {"this_property": ["Our DFT code, r²SCAN single point with Bader charges (12 atoms, 294 k-points): 30 s on 4 vCPUs (Intel Xeon)."]}}